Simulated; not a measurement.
{"material": "amorphous Al₃₈Nb₃₀Mg₁₈Hf₁₄ oxide", "family": "amorphous high-κ oxides", "design": {"base": "Al", "second": "Mg", "second_percent": 18, "third": "Nb", "third_percent": 30, "fourth": "Hf", "fourth_percent": 14, "nitrogen": 0}, "nominal_atomic_percent": {"Al": 13.67, "Hf": 5.04, "Mg": 6.47, "Nb": 10.79, "O": 64.03}, "method": "One cell of this glass, which learned potentials quenched from the melt and DFT then relaxed. One cell's values scatter about the glass's. Springs kept the hot anions from pairing. So fast a quench leaves more disorder than a real glass has, and the composition may really crystallise or unmix. VASP then calculated the cells in r²SCAN+rVV10 at one k-point, without spin. A learned potential proposes how the ions follow a strain or a field, and directions in which it slides are pinned. That can leave one cell's modulus a fifth too high. The moduli are Voigt's averages, an upper bound. Neighbours are counted within 1.32 times the cation's usual distance to its three nearest anions, and their means are over the cations. The mean bond length averages each kind of bond's median. The formation energy is from the elements' crystals and molecules, with no correction. The electrons' responses are plain r²SCAN's. The spectrum is of independent electrons on a finer mesh, with the empty bands raised by HSE06's shift. Tauc's line is fitted where α is 30,000 to 200,000 per cm, and no gap is given where it ends well below the cells' lowest transitions. The index is at 633 nm, from ε∞ in a finite field, with that spectrum's dispersion.", "check_against_measurements": {"summary": "Against measurements on dense films and bulk glasses of oxides and oxynitrides, this method's mean error, and its root-mean-square error in a change, were: density 1% low and 5% (45 cases); Young's modulus 18% low and 21% (29 cases); index 1% high and 3% (34 cases); dielectric constant κ 3% low and 37% (76 cases); Tauc gap 13% low and 23% (31 cases, and 1 with no value). Over amorphous materials of all sorts, they were 1% high and 2% for 50 bond lengths, and 1% high and 13% for 53 coordination numbers. No formation energy or thermal conductivity was compared.", "properties": {"density": {"bar": "met", "least_change_taken_as_resolved": "12%"}, "Young's modulus": {"bar": "missed, with an error in a change of 21% (23% among films), against a bar of 11% and 64% for predicting no change", "least_change_taken_as_resolved": "26%"}, "refractive index": {"bar": "missed, with an error in a change of 4.1% among films, against a bar of 3.5% and 19% for predicting no change", "least_change_taken_as_resolved": "7%"}, "dielectric constant κ": {"bar": "missed, with an error in a change of 37% (45% among films), against a bar of 15% and 90% for predicting no change", "least_change_taken_as_resolved": "57%"}, "Tauc gap": {"bar": "missed, with an error in a change of 23%, against a bar of 9% and 39% for predicting no change", "least_change_taken_as_resolved": "26%"}, "mean bond length": {"bar": "missed, with an error in a change of 2.7% among films, against a bar of 2% and 22% for predicting no change", "least_change_taken_as_resolved": "4%"}, "mean coordination number": {"bar": "missed, with an error in a change of 13% (15% among films), against a bar of 10% and 69% for predicting no change", "least_change_taken_as_resolved": "17%"}}}, "atoms_in_the_cell": {"Al": 14, "Hf": 5, "Mg": 7, "Nb": 10, "O": 63}, "density_g_per_cm3": 4.633, "youngs_modulus_gpa": 122.381, "mean_coordination": 5.167, "mean_bond_length_angstrom": 1.944, "formation_energy_ev_per_atom": -3.126, "static_dielectric_constant": 12.363, "refractive_index": 1.909, "tauc_gap_ev": 4.616, "bulk_modulus_gpa": 99.472, "shear_modulus_gpa": 47.253, "electronic_dielectric_constant": 3.524, "hse06_gap_between_levels_at_gamma_ev": 4.457, "failures": [], "structure_from_the_learned_potential": {"cubic_cell_side_angstrom": 10.663, "positions_angstrom": {"Al": [[7.061, 1.551, 1.365], [5.07, 0.564, 9.86], [1.075, 0.061, 7.736], [3.492, 1.196, 7.48], [8.248, 4.566, 1.735], [8.977, 3.577, 10.027], [10.399, 9.113, 1.751], [8.892, 6.731, 0.098], [6.304, 1.577, 6.79], [7.272, 8.981, 0.47], [8.16, 3.74, 7.421], [1.552, 1.401, 4.644], [0.276, 6.186, 2.44], [5.893, 3.077, 9.38]], "Hf": [[7.473, 9.341, 3.469], [6.952, 3.836, 4.279], [1.969, 0.167, 10.644], [10.364, 3.872, 4.638], [0.903, 2.959, 7.727]], "Mg": [[3.612, 5.783, 8.815], [5.099, 4.924, 1.039], [10.132, 8.789, 9.375], [5.717, 6.846, 3.113], [10.516, 1.954, 1.654], [3.651, 2.014, 1.783], [6.602, 6.063, 9.23]], "Nb": [[3.068, 7.412, 5.77], [2.692, 7.333, 1.039], [10.637, 6.195, 7.528], [5.019, 1.129, 4.182], [5.437, 8.986, 8.119], [1.814, 3.913, 0.3], [4.443, 4.103, 6.152], [10.511, 9.167, 4.982], [7.549, 6.65, 6.079], [8.746, 0.099, 7.219]], "O": [[4.681, 1.186, 6.076], [10.566, 3.477, 0.187], [6.731, 1.909, 4.907], [7.374, 7.453, 10.227], [6.037, 3.468, 6.929], [10.03, 6.776, 9.294], [3.579, 3.784, 1.014], [4.132, 8.648, 6.552], [0.667, 2.454, 5.801], [3.155, 1.326, 3.702], [7.579, 3.152, 9.022], [9.522, 7.066, 6.215], [8.593, 9.942, 5.366], [5.233, 4.688, 9.681], [10.363, 1.239, 7.912], [0.635, 4.734, 6.548], [2.747, 9.145, 0.855], [3.098, 3.069, 6.925], [8.674, 9.875, 8.772], [8.096, 1.91, 6.991], [5.011, 7.331, 8.778], [7.653, 5.516, 7.672], [1.13, 9.713, 9.188], [2.093, 1.417, 8.747], [4.337, 6.628, 1.602], [1.511, 7.093, 7.414], [6.817, 7.985, 7.022], [9.291, 8.541, 0.521], [10.535, 9.626, 6.868], [8.391, 2.707, 1.067], [9.809, 3.964, 8.362], [5.026, 1.828, 8.472], [2.024, 4.271, 9.132], [6.07, 1.855, 10.653], [6.668, 10.539, 7.27], [0.617, 10.6, 4.266], [0.547, 2.486, 3.408], [1.772, 2.059, 0.916], [3.982, 7.017, 4.291], [8.141, 5.047, 10.619], [0.301, 0.001, 1.218], [2.18, 0.494, 6.39], [0.421, 5.537, 3.995], [6.181, 5.452, 5.277], [2.549, 6.826, 10.015], [8.514, 4.208, 5.686], [1.427, 8.118, 5.011], [7.284, 7.526, 4.359], [3.717, 5.763, 6.769], [9.358, 6.041, 1.74], [5.642, 10.094, 3.986], [6.681, 8.26, 2.014], [3.85, 0.68, 0.403], [9.518, 8.874, 3.273], [5.735, 1.949, 2.55], [1.518, 5.459, 1.397], [0.906, 7.79, 2.032], [8.739, 3.84, 3.296], [4.671, 3.556, 4.419], [6.098, 9.753, 9.93], [7.621, 10.561, 1.647], [6.573, 4.897, 2.411], [4.078, 10.301, 8.482]]}}, "structure_relaxed_by_dft": {"cubic_cell_side_angstrom": 10.657, "positions_angstrom": {"Al": [[7.064, 1.554, 1.36], [5.063, 0.566, 9.853], [1.076, 0.058, 7.732], [3.498, 1.2, 7.472], [8.244, 4.565, 1.731], [8.968, 3.586, 10.016], [10.401, 9.113, 1.758], [8.887, 6.735, 0.097], [6.305, 1.572, 6.77], [7.279, 8.984, 0.463], [8.141, 3.734, 7.41], [1.545, 1.39, 4.656], [0.276, 6.187, 2.444], [5.887, 3.078, 9.377]], "Hf": [[7.471, 9.341, 3.464], [6.942, 3.817, 4.265], [1.972, 0.174, 10.635], [10.356, 3.863, 4.635], [0.902, 2.956, 7.728]], "Mg": [[3.605, 5.781, 8.803], [5.099, 4.932, 1.034], [10.126, 8.786, 9.374], [5.712, 6.853, 3.115], [10.515, 1.957, 1.648], [3.639, 2.026, 1.787], [6.604, 6.065, 9.221]], "Nb": [[3.064, 7.416, 5.777], [2.696, 7.33, 1.053], [10.623, 6.166, 7.528], [5.011, 1.119, 4.174], [5.434, 8.977, 8.12], [1.818, 3.927, 0.298], [4.444, 4.101, 6.138], [10.494, 9.15, 4.984], [7.551, 6.639, 6.063], [8.736, 0.094, 7.232]], "O": [[4.683, 1.179, 6.07], [10.564, 3.483, 0.168], [6.728, 1.891, 4.907], [7.382, 7.47, 10.192], [6.039, 3.462, 6.915], [10.023, 6.774, 9.29], [3.588, 3.781, 0.993], [4.135, 8.657, 6.558], [0.645, 2.436, 5.803], [3.146, 1.325, 3.708], [7.572, 3.157, 9.019], [9.524, 7.055, 6.204], [8.574, 9.927, 5.369], [5.23, 4.691, 9.664], [10.359, 1.24, 7.923], [0.632, 4.715, 6.531], [2.748, 9.14, 0.839], [3.093, 3.066, 6.912], [8.661, 9.889, 8.805], [8.093, 1.907, 6.992], [5.007, 7.319, 8.776], [7.644, 5.51, 7.659], [1.131, 9.704, 9.183], [2.101, 1.42, 8.743], [4.344, 6.628, 1.617], [1.506, 7.07, 7.407], [6.821, 7.969, 7.025], [9.295, 8.537, 0.527], [10.518, 9.634, 6.87], [8.384, 2.72, 1.051], [9.798, 3.985, 8.344], [5.022, 1.832, 8.465], [2.011, 4.282, 9.115], [6.063, 1.856, 10.649], [6.667, 10.532, 7.278], [0.606, 10.591, 4.272], [0.552, 2.483, 3.404], [1.769, 2.075, 0.914], [3.983, 7.009, 4.304], [8.124, 5.057, 10.61], [0.306, 0.008, 1.217], [2.178, 0.501, 6.387], [0.421, 5.531, 3.998], [6.173, 5.439, 5.264], [2.549, 6.792, 10.03], [8.499, 4.196, 5.678], [1.424, 8.115, 5.016], [7.269, 7.523, 4.355], [3.723, 5.761, 6.769], [9.357, 6.035, 1.733], [5.629, 10.073, 3.974], [6.7, 8.243, 2.005], [3.848, 0.692, 0.411], [9.511, 8.864, 3.27], [5.753, 1.955, 2.557], [1.525, 5.452, 1.422], [0.909, 7.79, 2.033], [8.738, 3.829, 3.288], [4.668, 3.539, 4.404], [6.085, 9.749, 9.933], [7.626, 10.558, 1.65], [6.568, 4.888, 2.408], [4.072, 10.302, 8.49]]}}, "run_times": ["melt and quench on the learned potential PET-MAD-S 1.6 (with VASP's single points, to correct its pressure), 6 runs (98 to 99 atoms): 4,863 to 6,925 s each on 4 vCPUs (AMD EPYC).", "r²SCAN+rVV10 relaxation in VASP, 6 runs (98 to 99 atoms): 264 to 543 s each on 16 vCPUs (AMD EPYC).", "r²SCAN response to a field in VASP, 4 runs (98 to 99 atoms): 1,371 to 1,803 s each on 16 vCPUs (AMD EPYC).", "r²SCAN+rVV10 force constants in VASP, 4 runs (98 to 99 atoms): 655 to 728 s each on 16 vCPUs (AMD EPYC).", "r²SCAN+rVV10 elastic constants in VASP, 6 runs (98 to 99 atoms): 654 to 1,881 s each on 16 vCPUs (AMD EPYC, Intel Xeon).", "HSE06 levels in VASP, 4 runs (98 to 99 atoms): 148 to 216 s each on 16 vCPUs (AMD EPYC, Intel Xeon).", "r²SCAN optical spectrum in VASP, 4 runs (98 to 99 atoms): 413 to 898 s each on 16 vCPUs (AMD EPYC, Intel Xeon)."]}